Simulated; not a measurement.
{"formula": "Nd2O2Te", "space_group": "I4/mmm", "property": "elastic stiffness", "method": {"name": "r²SCAN, from the stresses under strains of about 1% with the atoms relaxed, at 0 K", "program": "our DFT code", "known_error": "In our tests of r²SCAN on semiconductors and insulators without moments, the bulk modulus was typically 6% from the measured one (167 crystals), and the shear modulus 4%, mostly too high (57)."}, "notes": ["The constants are the independent ones, in Voigt's notation, with x along a and y in the plane of a and b.", "The first three moduli are a polycrystal's, as Hill's means of Reuss's and Voigt's bounds, and they give the sound speeds and the Debye temperature. The hydrostatic bulk modulus is a single crystal's, in the limit of zero pressure. The minimum conductivity is Cahill's estimate of what vibrations alone would carry in the same solid fully disordered, at high temperature, and isn't the crystal's.", "An elastically stable crystal can still have unstable vibrations.", "With 4f held in the core, any softening from those electrons' order or their response to a strain is left out. In our tests on 19 such crystals of trivalent lanthanides, eight of them elements, the bulk modulus was typically 4% from the measured one.", "The values leave out spin–orbit coupling.", "The remaining notes are on the crystal's structure and ground state.", "Nd is calculated as trivalent, with its 4f electrons held in the core, so their moment and levels are left out. Its PAW file is pslibrary's, regenerated with an added f projector that was set by agreement with VASP.", "The gap in r²SCAN is typically 20 to 30% too narrow, by our tests.", "With spin–orbit coupling a gap in r²SCAN is usually too narrow, so it needn't be nearer the real one than the gap without.", "The ground state's values with spin–orbit coupling are our DFT code's without it, plus the changes that VASP finds in r²SCAN, since our DFT code can't add it with our PAW files that hold 4f electrons in the core."], "caution": "The crystal's structure or ground state is in some doubt; see the notes after the results.", "structure": {"cell": {"a": 4.061, "c": 12.943}, "sites": [["Nd", "4e", 0, 0, 0.34], ["O", "4d", 0, 0.5, 0.25], ["Te", "2a", 0, 0, 0]], "relaxed_in": "r²SCAN", "starting_structure": "a measured one from the Crystallography Open Database"}, "values": {"bulk_modulus_GPa": 78.4, "shear_modulus_GPa": 38.6, "young_modulus_GPa": 99.5, "poisson_ratio": 0.29, "elastically_stable": true, "elastic_constants_GPa": {"C11": 173, "C12": 42.8, "C13": 41.4, "C33": 119, "C44": 22.4, "C66": 55.1}, "density_g_per_cm3": 6.97, "hydrostatic_bulk_modulus_GPa": 77.2, "bulk_modulus_bounds_GPa": [77.2, 79.5], "shear_modulus_bounds_GPa": [34.6, 42.6], "universal_anisotropy_index": 1.2, "bulk_over_shear_modulus": 2.03, "young_moduli_along_x_y_z_GPa": [153, 153, 103], "linear_compressibilities_along_x_y_z_per_TPa": [3.5, 3.5, 5.96], "longitudinal_sound_speed_km_per_s": 4.32, "transverse_sound_speed_km_per_s": 2.35, "mean_sound_speed_km_per_s": 2.63, "debye_temperature_K": 282, "minimum_lattice_thermal_conductivity_W_per_m_K": 0.65}, "ground_state": {"method": "r²SCAN", "program": "our DFT code", "energy_above_hull_meV_per_atom": 0, "magnetic_order_without_4f_moments": "none"}, "notes_on_the_results": {"notes": ["The remaining notes are on the crystal's structure and ground state.", "The ground state's band edges weren't searched for again with spin–orbit coupling, so its gap with that may be too wide."]}, "run_times": {"this_property": ["Our DFT code, r²SCAN relaxation in a fixed cell for the elastic constants, 5 runs (5 atoms, 200 k-points): from 8 s (1 step) to 15 s (3 steps) on 4 vCPUs (AMD EPYC), summing to 64 s."]}}